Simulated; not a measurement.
{"formula": "Pu2Zr2O7", "space_group": "Fd-3m", "property": "effective masses", "method": {"name": "r²SCAN without spin–orbit coupling or phonons, as the bare bands' conductivity masses, averaged over each edge's carriers at 300 K", "program": "The DFT code and BoltzTraP2 26.3.1"}, "notes": ["The distance to the next band is the least at one k-point, among the states within 0.1 eV of the edge.", "A density-of-states mass is that of one band with both spins which would hold as many carriers.", "The moments are held in their order, which a real crystal may have lost at 300 K. Another order, even of nearly the same energy, can halve or double a heavy mass.", "In reality an actinide's 5f bands are much changed by spin–orbit coupling and by correlation, which are left out, so the figures for any edge that is made of them are only a rough guide.", "The remaining notes are on the crystal's structure and ground state.", "A partly filled 5f shell has several states in r²SCAN, and a calculation can end in one that is up to 0.1 eV per atom above the lowest, with another gap and another ranking of the magnetic orders.", "r²SCAN puts the filled 5f levels of plutonium too high and the empty ones too low, so the real gap may be much wider than r²SCAN's, as it was by 1.5 to 2 eV in our tests of three dioxides.", "With spin–orbit coupling a gap in r²SCAN is usually too narrow, so it needn't be nearer the real one than the gap without.", "r²SCAN can choose the wrong magnetic order, or give one to a crystal that really has none."], "caution": "Some of these results are doubtful; see the notes after them.", "values": {"electron_mass_mₑ": 9.5, "electron_density_of_states_mass_mₑ": 6.2, "effective_density_of_conduction_states_at_300_K_per_cm3": 3.8e+20, "conduction_bottom_at": "Γ", "distance_to_the_next_conduction_band_of_its_spin_eV": 0.09, "distance_to_the_conduction_bottom_of_the_other_spin_eV": 0.27, "hole_mass_mₑ": 9.4, "hole_density_of_states_mass_mₑ": 7.2, "effective_density_of_valence_states_at_300_K_per_cm3": 4.8e+20, "valence_top_at": "Γ", "distance_to_the_next_valence_band_of_its_spin_eV": 0.0, "distance_to_the_valence_top_of_the_other_spin_eV": 2.99}, "structure": {"origin_choice": 2, "cell": {"a": 10.669}, "sites": [["Pu", "16c", 0, 0, 0], ["Zr", "16d", 0.5, 0.5, 0.5], ["O", "8a", 0.125, 0.125, 0.125], ["O", "48f", 0.4148, 0.125, 0.125]], "relaxed_in": "r²SCAN", "starting_structure": "a guess, made by putting other elements into another crystal's structure, and relaxing or resizing it with learned potentials"}, "ground_state": {"method": "r²SCAN", "program": "dft", "energy_above_hull_meV_per_atom": 0, "magnetic_order": "ferromagnetic"}, "notes_on_the_results": {"notes": ["Two bands of one spin meet at the valence top, to within 5 meV.", "The gap of these bands, 0.81 eV, is well under HSE06's, 2.47, so their edges may be other states than the real ones, or have other shapes.", "The remaining notes are on the crystal's structure and ground state.", "The ground state's moments on plutonium are the spins alone, without the orbital moments that spin–orbit coupling brings. The real moments on plutonium, and their order, may be quite different, or they may vanish."], "on_the_method": {"known_error": "We have no test on magnets or on bands as narrow as its electrons' and holes', whose masses depend strongly on the functional, and whose real carriers often hop as small polarons."}}, "run_times": {"this_property": ["r²SCAN single point with band energies, 5 runs (22 atoms, 128 k-points, spin-polarised): from 13 s (bands at 16 k-points) to 2.1 min (bands at 320 k-points) on 16 vCPUs, summing to 5.8 min.", "BoltzTraP2, band interpolation and Boltzmann transport (22 atoms, 20 bands, 102 irreducible k-points): 8 s on 4 vCPUs (AMD EPYC).", "Together these used 94 vCPU-minutes."]}}